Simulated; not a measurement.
{"formula": "K2IrO4", "space_group": "C2/m", "property": "magnetic ground state among collinear orders", "method": {"name": "r²SCAN", "program": "The DFT code, and the DFT code for spin–orbit coupling, in r²SCAN's locally collinear form", "known_error": "On insulators without a U in our tests, it told rightly whether a magnet has a net moment or is an antiferromagnet in 124 of 135, missed measured ordered moments by 0.4 μB on average, and gave an order to 9 of 22 that really have none. Its competing phases and elements may have used any of our builds. Put on one zero, their energies agreed within 0.13 meV per atom in nine of ten, but about one magnetic run in fifty ended in another state."}, "notes": ["The moments are spins alone, and a site's is that within a sphere whose radius is about 0.4 of its atom's shortest bond. That holds only a third to three quarters of a 4d or 5d ion's spin.", "A label such as O1 counts that element's sites, in the structure's order.", "The values with spin–orbit coupling rest on a further run, with no atom moved and the spins started along c. All the others leave it out.", "The ground state's two gaps alone don't show whether spin–orbit coupling has inverted the bands.", "The magnetic orders were compared without spin–orbit coupling, which is strong on Ir, and can change which is lowest."], "caution": "Some of these results are doubtful; see the notes after them.", "values": {"magnetic_order": "antiferromagnetic", "kind_of_order_is_decided_in_this_method": true, "net_moment_μB_per_formula_unit": 0.0, "site_moments_μB": {"Ir": [0.34, -0.34], "O1": [0.19, -0.19]}, "with_spin_orbit": {"sizes_of_spin_moments_μB": {"Ir": 0.33, "O": {"from": 0.01, "to": 0.2}}}, "without_it_on_the_same_k_points": {"sizes_of_spin_moments_μB": {"Ir": 0.34, "O": {"from": 0.02, "to": 0.19}}}, "list_of_orders": [{"order": "the ground state's order (spins opposed in all of the Ir–Ir pairs at 3.16 Å, half at 5.78 Å, half at 6.55 Å and none at 6.60 Å)", "energy_meV_per_magnetic_atom": -8.5}, {"order": "spins opposed in all of the Ir–Ir pairs at 3.16 Å, half at 5.78 Å, half at 6.55 Å and all at 6.60 Å", "energy_meV_per_magnetic_atom": -7.6}, {"order": "parallel spins", "energy_meV_per_magnetic_atom": 0}, {"order": "spins opposed in none of the Ir–Ir pairs at 3.16 Å, none at 5.78 Å, all at 6.55 Å and all at 6.60 Å", "energy_meV_per_magnetic_atom": 0.1}]}, "structure": {"cell": {"a": 11.108, "b": 3.158, "c": 6.6, "beta": 117.68}, "sites": [["K", "4i", 0.3377, 0, 0.3173], ["Ir", "2a", 0, 0, 0], ["O", "4i", 0.0427, 0, 0.3024], ["O", "4i", 0.3763, 0, 0.9451]], "relaxed_in": "r²SCAN", "starting_structure": "a calculated one from the Alexandria database"}, "ground_state": {"method": "r²SCAN", "program": "The DFT code, and the DFT code for spin–orbit coupling, in r²SCAN's locally collinear form", "energy_above_hull_meV_per_atom": 3}, "notes_on_the_results": {"notes": ["By their coarse meshes of k-points, the list's energies can be several meV off.", "Spins are opposed in all of the Ir–Ir pairs at 3.16 Å. The spins form alternating (110) layers, 3.0 Å apart.", "This is the lowest state found from seven collinear starts. The list's distances and energies, per Ir, are from rougher runs with fewer k-points, on the structure relaxed from parallel spins. With the two compared states relaxed and with the full k-points, this state lies 11.8 meV per Ir below parallel spins. The list leaves out further states, from +0.4 up.", "In its magnetic order, a distortion strains the crystal by up to 0.5% and shifts atoms by up to 0.01 Å, which is averaged out in the structure that is given. Before that averaging, Ir has 6 O (2 at 1.82, 2 at 1.99 and 2 at 2.03 Å).", "Without a U, the gap in r²SCAN of a compound with moments on an open d shell can be several times too narrow.", "The two runs' gaps are 0.31 eV with the coupling and 0.22 eV without it. The gap with the coupling is given as it stands, so its difference from the ground state's own gap includes the change of PAW data. The spins' common axis was held where it started, and another may be lower in energy.", "With spin–orbit coupling, Ir's spin density can point many ways within each atom, and r²SCAN has no unique form for that. The run with it takes the locally collinear form, which follows the spin's direction at each point. The gap and Ir's spin can depend strongly on that choice, and on the code. The projected form, which is the DFT code's default and takes only the spin along one axis, tends to give narrower gaps, and the multicollinear form wider ones. None is known to be the most accurate.", "The integral of the spin density's size, whatever its direction, is 1.13 μB per formula unit with the coupling and 1.11 without it."]}}